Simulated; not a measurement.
{"title": "First ligand exchange, on hydroxylated MgO(111), with 13.1 bridging OH per nm²: MoO₂Cl₂ binds at O–H and loses Cl as HCl", "sort": "first ligand exchange", "process": "Steps of this sort occur in a precursor's half-cycle of atomic layer deposition. These molecules and this surface are one of many combinations that were calculated for comparison, and need not be a working process.", "equation": "O–H* + MoO₂Cl₂ → O–MoO₂Cl* + HCl", "notation": "A star marks what is bound to the surface.", "surface": "hydroxylated MgO(111), with 13.1 bridging OH per nm²", "molecules": ["MoO₂Cl₂, dichlorodioxomolybdenum", "HCl, hydrogen chloride"], "series": [{"series": "on several surfaces: MoO₂Cl₂ binds at X–H and loses Cl as HCl", "what_changes": "the surface", "here": "hydroxylated MgO(111), with 13.1 bridging OH per nm²"}], "method": {"slab": "The slab was cut from the bulk crystal, with 3 layers of Mg, of which the lowest is held. Both its outer planes are of OH. The cell has r²SCAN+rVV10's own lattice constants. For this record DFT relaxed all but the 36 held atoms of the slab's 108 (Mg₃₆H₂₄O₄₈), in a periodic cell of 10.28 by 10.28 Å at 120° (0.91 nm²) that is 27.5 Å high.", "dft": "Plane-wave PAW DFT in our DFT code, with a cutoff of 540 eV (around which the plane waves fade out), the Γ point alone, Gaussian smearing of 0.01 eV and a dipole correction. Each gas is one molecule in a box, at the same cutoff. Structures were converged on r²SCAN+rVV10's own forces, to 0.03 eV/Å unless a doubt says otherwise, by our optimiser, in which a learned potential only chooses the next point. Each energy is then a single point with a search for lower electronic states, magnetic ones included. The values in HSE06-D3(BJ), rev-vdW-DF2, RPBE and ωB97M-V are such single points on r²SCAN+rVV10's structures, and not those methods' own minima or saddles. RPBE has no dispersion term, so can put a state that dispersion binds, as it does a large adsorbed molecule, far too high.", "search": "Paths were searched with the potential PET-MAD (PET-MAD-S 1.6, learned from r²SCAN without spin), with D3(BJ) added. From 8 choices of reacting atoms it relaxed 211 poses with the bonds half made, tried to climb from 32 of them to saddles, and drove the bonds from 20 other starts, and found 11 paths, repeats included. The choices were of these sorts: at an OH bonded to three Mg, with that group's own hydrogen; at an OH bonded to three Mg, with the proton of a neighbour, an OH bonded to three Mg; at an OH bonded to three Mg, with that group's own hydrogen, from a start that also touches an OH bonded to three Mg. A second learned potential made 147 further searches for saddles and relaxed 200 poses of the adsorbed gas. The path that is given began as the second potential's proposal. 6 of the lowest paths were then tried in DFT. The record gives one that runs downhill from the gas if there is one, and otherwise the lowest, preferring those without side reactions. Each saddle has a negative curvature in DFT, and was followed down on both sides. A lower path, or another reaction altogether, may exist. Any barrier between the gas and the path's start wasn't searched for in DFT.", "zero_point_terms": "They are harmonic, from the vibrations of 14 atoms at and around the reacting bonds, with all the others held. Each is for r²SCAN+rVV10's own states, and needn't suit a method whose value is between others.", "warnings": "The optimiser's points go through the program's interface for dynamics, which can warn of a trajectory's energy whenever the search jumps to an unrelated structure. A real change of electronic state at a given structure shows against its single point, and is then listed as a doubt."}, "known_errors": ["This sort of step missed our check against measurements. Against 4 measured apparent activation energies, of silanes with silica's OH and of water with Al–CH₃, with zero-point terms added, r²SCAN+rVV10 was off by 0.27 eV on average (31% of their mean size), and too low in 2. On the same structures the error was 0.26 eV (30%) in HSE06-D3(BJ), 0.28 eV (33%) in rev-vdW-DF2, 0.48 eV (56%) in RPBE. Of 5 differences over 0.3 eV between those cases, r²SCAN+rVV10 had the right sign in 3, and was off by 0.45 eV (55%) on average. One reference was measured in supercritical CO₂, and one is our slope through two measured rates. No barrier of a metal precursor, or on a nitride, was checked. As a rough test of energies, one molecule's ligand exchanges in r²SCAN+rVV10 released this share of a whole cycle's measured heat, which includes the film's condensation: 72% for Al₂O₃.", "In 97 random steps of this kind, searched with one potential, a second search with twice the tries found a path more than 0.1 eV lower, or one with no barrier, in 16, where barriers averaged 0.9 eV. Three slower ones hadn't ended, and neither search can find a mechanism that wasn't among its routes.", "On our structures, mostly of non-metals, VASP's single points repeated 133 of r²SCAN+rVV10's barriers to 0.008 eV on average (1% of their mean size), and 159 reaction energies to 0.012 eV (1%). A finer k-mesh moved such values by under 0.01 eV on average (under 1%), and by 0.17 eV at most.", "Energies are electronic ones, extrapolated to no smearing, with no zero-point, thermal or entropy terms and no spin–orbit coupling. They hold for this slab and coverage, and the slab's size wasn't varied for this case."], "reacting_bonds": {"site_and_mechanism": "at an OH bonded to three Mg, with the proton of a neighbour, an OH bonded to three Mg", "bonds_to_form": ["H106–Cl113", "Mo109–O91"], "bonds_to_break": ["O94–H106"], "pairs_that_the_search_drew_together": ["H103–O94"], "bonds_free_to_break_or_stay": ["Mo109–Cl113", "O91–H103"]}, "outcome": "Two saddles were found on the path. The path's largest rise is from intermediate 2 to the products apart.", "values": [{"quantity": "barrier", "definition": "The energy of saddle 1 less that of the path's start. It's the path's largest rise from a minimum to a later saddle. In HSE06-D3(BJ), another of the path's saddles or minima gives a larger value, which is the one given.", "eV": {"r²SCAN+rVV10": 0.29, "HSE06-D3(BJ)": 0.29, "rev-vdW-DF2": 0.26, "RPBE": 0.39, "ωB97M-V": 0.37}, "agreement": "The slab's 4 methods with dispersion span 0.11 eV, or 38% of r²SCAN+rVV10's value.", "zero_point_term_to_add_eV": {"r²SCAN+rVV10": -0.11}}, {"quantity": "saddle's energy from the gas", "definition": "The energy of saddle 1 less that of the reactants apart. It's negative where the saddle lies below the gas's level.", "eV": {"r²SCAN+rVV10": -0.96, "HSE06-D3(BJ)": -1.31, "rev-vdW-DF2": -0.86, "RPBE": 0.25, "ωB97M-V": -0.82}, "agreement": "The slab's 4 methods with dispersion agree on the sign, and span 0.49 eV, or 51% of r²SCAN+rVV10's value. RPBE, without dispersion, has the opposite sign to r²SCAN+rVV10.", "zero_point_term_to_add_eV": {"r²SCAN+rVV10": -0.05}}, {"quantity": "reverse barrier, out of an earlier well", "definition": "The energy of saddle 1 less that of intermediate 2. It's the largest such rise on the way back from the path's end. In RPBE, another of the path's saddles or minima gives a larger value, which is the one given. Intermediate 2 comes before the step's own change is complete, and from the path's end back to it the largest rise is only 0.18 eV in r²SCAN+rVV10.", "eV": {"r²SCAN+rVV10": 0.73, "HSE06-D3(BJ)": 0.78, "rev-vdW-DF2": 0.69, "RPBE": 0.79, "ωB97M-V": 0.77}, "agreement": "The slab's 4 methods with dispersion span 0.09 eV, or 12% of r²SCAN+rVV10's value.", "zero_point_term_to_add_eV": {"r²SCAN+rVV10": -0.05}}, {"quantity": "largest rise", "definition": "Each method's own largest rise from one state to a later one, between the reactants and the products, among the states that it calculated. In r²SCAN+rVV10 it's from intermediate 2 to the products apart.", "eV": {"r²SCAN+rVV10": 0.54, "HSE06-D3(BJ)": 0.6, "rev-vdW-DF2": 0.48, "RPBE": 0.39, "ωB97M-V": 0.4}, "agreement": "The slab's 4 methods with dispersion span 0.20 eV, or 37% of r²SCAN+rVV10's value.", "zero_point_term_to_add_eV": {"r²SCAN+rVV10": -0.09}}, {"quantity": "adsorption energy", "definition": "The energy of the path's start less that of the reactants apart. It's negative where the gas binds. The value includes a change of the surface's own, in which Mg77–O91 parted. Only places near the reacting sites were searched.", "eV": {"r²SCAN+rVV10": -1.26, "HSE06-D3(BJ)": -1.55, "rev-vdW-DF2": -1.12, "RPBE": -0.14, "ωB97M-V": -1.2}, "agreement": "The slab's 4 methods with dispersion agree on the sign, and span 0.43 eV, or 34% of r²SCAN+rVV10's value. RPBE, without dispersion, has the same sign as r²SCAN+rVV10.", "zero_point_term_to_add_eV": {"r²SCAN+rVV10": 0.05}}, {"quantity": "reaction energy", "definition": "The energy of the products apart less that of the reactants apart. It's negative where the step releases energy. The surface after was relaxed from this path's end, and may not be in its lowest form.", "eV": {"r²SCAN+rVV10": -1.16, "HSE06-D3(BJ)": -1.49, "rev-vdW-DF2": -1.07, "RPBE": -0.42, "ωB97M-V": -1.19}, "agreement": "The slab's 4 methods with dispersion agree on the sign, and span 0.42 eV, or 36% of r²SCAN+rVV10's value. RPBE, without dispersion, has the same sign as r²SCAN+rVV10.", "zero_point_term_to_add_eV": {"r²SCAN+rVV10": -0.1}}, {"quantity": "reaction energy to the lowest product found", "definition": "The same equation's energy, to the lowest product of a separate search over sites and conformers, which a learned potential proposed and DFT relaxed. No path to that product was calculated. This case's series take this value. Its route or site, before it relaxed: at an OH bonded to three Mg, with the proton of a neighbour, an OH bonded to three Mg. In it O91 is bonded to H103, Mg79, Mg80, Mg77 and Mo109; O94 is bonded to Mo109, Mg79, Mg83 and Mg82; Mo109 is bonded to O111, O110, O94, O91, O95 and Cl113.", "eV": {"r²SCAN+rVV10": -1.41, "HSE06-D3(BJ)": -1.6, "rev-vdW-DF2": -1.28, "RPBE": -0.41, "ωB97M-V": -1.44}, "agreement": "The slab's 4 methods with dispersion agree on the sign, and span 0.32 eV, or 23% of r²SCAN+rVV10's value. RPBE, without dispersion, has the same sign as r²SCAN+rVV10."}, {"quantity": "reaction energy before anything leaves", "definition": "The energy of the path's end less that of the reactants apart.", "eV": {"r²SCAN+rVV10": -1.61, "HSE06-D3(BJ)": -1.98, "rev-vdW-DF2": -1.49, "RPBE": -0.54, "ωB97M-V": -1.57}, "agreement": "The slab's 4 methods with dispersion agree on the sign, and span 0.49 eV, or 30% of r²SCAN+rVV10's value. RPBE, without dispersion, has the same sign as r²SCAN+rVV10.", "zero_point_term_to_add_eV": {"r²SCAN+rVV10": -0.06}}, {"quantity": "desorption energy of what leaves", "definition": "The energy of the products apart less that of the path's end. It includes the surface's relaxation afterwards, and no barrier to it was searched for.", "eV": {"r²SCAN+rVV10": 0.46, "HSE06-D3(BJ)": 0.5, "rev-vdW-DF2": 0.42, "RPBE": 0.12, "ωB97M-V": 0.38}, "agreement": "The slab's 4 methods with dispersion agree on the sign, and span 0.12 eV, or 26% of r²SCAN+rVV10's value. RPBE, without dispersion, has the same sign as r²SCAN+rVV10.", "zero_point_term_to_add_eV": {"r²SCAN+rVV10": -0.04}}], "rate_constants": {"about": "log₁₀ of rates in s⁻¹ over one saddle at one site, by harmonic transition-state theory. Each takes its method's energies, and r²SCAN+rVV10's quantum vibrations of the atoms that the zero-point terms cover, with those under 50 cm⁻¹ raised to that. The spread is that of the methods with dispersion. It isn't the whole error, since tunnelling, other paths, anharmonic motion and the other atoms' entropy are left out. None is given where a barrier is too low for the theory, or from a molecule that the method binds by under 3kT. They haven't been checked against measurements, and aren't rates of growth or etching.", "tables": [{"of": "From the path's start over saddle 1. The molecule can desorb instead, so this doesn't rank gases by how readily they react. In HSE06-D3(BJ) another saddle or minimum gives a larger rise, so there the step is probably slower. Another stretch of the step rises by more than this barrier, so the whole step can be slower.", "rates": [{"celsius": 100, "log10_per_second": {"r²SCAN+rVV10": 9.9, "HSE06-D3(BJ)": 10.5, "rev-vdW-DF2": 10.4, "RPBE": null, "ωB97M-V": 8.8}, "spread_in_decades": 1.7}, {"celsius": 200, "log10_per_second": {"r²SCAN+rVV10": 10.5, "HSE06-D3(BJ)": 11.0, "rev-vdW-DF2": 10.9, "RPBE": null, "ωB97M-V": 9.6}, "spread_in_decades": 1.4}, {"celsius": 300, "log10_per_second": {"r²SCAN+rVV10": 10.8, "HSE06-D3(BJ)": 11.2, "rev-vdW-DF2": 11.1, "RPBE": null, "ωB97M-V": 10.1}, "spread_in_decades": 1.1}, {"celsius": 400, "log10_per_second": {"r²SCAN+rVV10": 11.1, "HSE06-D3(BJ)": 11.4, "rev-vdW-DF2": 11.3, "RPBE": null, "ωB97M-V": 10.5}, "spread_in_decades": 0.9}]}, {"of": "Backwards from intermediate 2 over saddle 1. In RPBE another saddle or minimum gives a larger rise, so there the step is probably slower.", "rates": [{"celsius": 100, "log10_per_second": {"r²SCAN+rVV10": 3.1, "HSE06-D3(BJ)": 2.4, "rev-vdW-DF2": 3.6, "RPBE": null, "ωB97M-V": 2.6}, "spread_in_decades": 1.2}, {"celsius": 200, "log10_per_second": {"r²SCAN+rVV10": 5.0, "HSE06-D3(BJ)": 4.5, "rev-vdW-DF2": 5.5, "RPBE": null, "ωB97M-V": 4.7}, "spread_in_decades": 1.0}, {"celsius": 300, "log10_per_second": {"r²SCAN+rVV10": 6.3, "HSE06-D3(BJ)": 5.9, "rev-vdW-DF2": 6.7, "RPBE": null, "ωB97M-V": 6.0}, "spread_in_decades": 0.8}, {"celsius": 400, "log10_per_second": {"r²SCAN+rVV10": 7.2, "HSE06-D3(BJ)": 6.8, "rev-vdW-DF2": 7.5, "RPBE": null, "ωB97M-V": 7.0}, "spread_in_decades": 0.7}]}]}, "notes": ["Where two minima follow each other on the path, the saddle between them wasn't located. They can differ in conformation or in bonding."], "states": {"about": "All of these are r²SCAN+rVV10's, unless a key names another method. An atom's number is its place in the cell, and a bonded neighbour is any atom within about 1.3 times the sum of the covalent radii, which at a saddle can be a mere contact. Energies count from the surface before the step, with any arriving gas far away. An imaginary wavenumber is from DFT's curvature along a direction that the optimiser's model gave, so its size is a lower limit. Stiff vibrations are the harmonic ones above 1300 cm⁻¹, of the atoms around the reacting bonds alone. A slab's gap and edges are those of the whole thin slab at its k-points, surface states and underside included, so they aren't the material's own. Where a molecule has no bound empty level, its LUMO is a state of its box. The dipole is the whole cell's, and is positive where its positive end is on top.", "in_order": [{"state": "the surface before the step", "is": "a minimum", "lengths_Å": {"O94–H106": 0.95, "H103–O94": 3.12, "O91–H103": 0.95}, "stiff_vibrations_per_cm": [3932, 3933], "bonded_neighbours_Å": {"O91": "H103 0.95, Mg80 2.02, Mg79 2.02, Mg77 2.02", "O94": "H106 0.95, Mg83 2.02, Mg82 2.02, Mg79 2.02", "H103": "O91 0.95", "H106": "O94 0.95"}, "bader_charges_e": {"O91": -1.43, "O94": -1.43, "H103": 0.54, "H106": 0.54}, "gap_eV": {"r²SCAN+rVV10": 3.25, "HSE06-D3(BJ)": 3.86}, "band_edges_from_the_vacuum_eV": {"r²SCAN+rVV10": {"highest_filled": -3.82, "lowest_empty": -0.57}, "HSE06-D3(BJ)": {"highest_filled": -4.51, "lowest_empty": -0.66}}, "dipole_e_Å": 0.0}, {"state": "the arriving gas", "is": "a molecule of MoO₂Cl₂", "lengths_Å": {"Mo109–Cl113": 2.25}, "bonded_neighbours_Å": {"Mo109": "O110 1.68, O111 1.68, Cl113 2.25, Cl112 2.25", "Cl113": "Mo109 2.25"}, "bader_charges_e": {"Mo109": 2.46, "Cl113": -0.48}, "homo_lumo_gap_eV": {"r²SCAN+rVV10": 4.18, "HSE06-D3(BJ)": 5.28}}, {"state": "the path's start", "is": "a minimum", "energy_eV": -1.26, "lengths_Å": {"H106–Cl113": 2.29, "Mo109–O91": 2.08, "O94–H106": 0.96, "H103–O94": 1.88, "Mo109–Cl113": 2.41, "O91–H103": 0.99}, "stiff_vibrations_per_cm": [3368, 3798], "bonded_neighbours_Å": {"O91": "H103 0.99, Mo109 2.08, Mg80 2.36, Mg79 2.36", "O94": "H106 0.96, Mg83 2.00, Mg79 2.01, Mg82 2.05", "H103": "O91 0.99, Mg79 2.17", "H106": "O94 0.96", "Mo109": "O110 1.70, O111 1.70, O91 2.08, Cl112 2.31, Cl113 2.41", "Cl113": "Mo109 2.41"}, "bader_charges_e": {"O91": -1.32, "O94": -1.46, "H103": 0.59, "H106": 0.58, "Mo109": 2.57, "Cl113": -0.62, "sum over the atoms from the gas": -0.23}, "gap_eV": {"r²SCAN+rVV10": 1.79, "HSE06-D3(BJ)": 2.87}, "dipole_e_Å": -1.39, "other_bonds_since_the_reactants": "Mg77–O91 parted"}, {"state": "saddle 1", "is": "a saddle", "energy_eV": -0.96, "lengths_Å": {"H106–Cl113": 2.14, "Mo109–O91": 1.92, "O94–H106": 0.98, "H103–O94": 1.28, "Mo109–Cl113": 2.65, "O91–H103": 1.18}, "angles_deg": {"O94–H106–Cl113": 141, "Mo109–Cl113–H106": 90, "Cl113–Mo109–O91": 86, "H103–O91–Mo109": 106}, "imaginary_wavenumber_per_cm": 582, "stiff_vibrations_per_cm": [1312, 1691, 3462], "bonded_neighbours_Å": {"O91": "H103 1.18, Mo109 1.92, Mg80 2.26, Mg79 2.26", "O94": "H106 0.98, Mg83 2.06, Mg79 2.08, Mg82 2.22", "H103": "O91 1.18, Mg79 1.98", "H106": "O94 0.98", "Mo109": "O110 1.68, O111 1.71, O91 1.92, Cl112 2.34, Cl113 2.65", "Cl113": "Mo109 2.65"}, "bader_charges_e": {"O91": -1.29, "O94": -1.42, "H103": 0.61, "H106": 0.61, "Mo109": 2.58, "Cl113": -0.71}, "gap_eV": {"r²SCAN+rVV10": 2.72, "HSE06-D3(BJ)": 3.84}, "dipole_e_Å": -1.65, "other_bonds_since_the_reactants": "Mg77–O91 parted"}, {"state": "intermediate 1", "is": "a minimum", "energy_eV": -1.66, "lengths_Å": {"H106–Cl113": 1.74, "Mo109–O91": 1.82, "O94–H106": 1.08, "H103–O94": 0.98, "Mo109–Cl113": 3.87, "O91–H103": 2.66}}, {"state": "intermediate 2", "is": "a minimum", "energy_eV": -1.69, "lengths_Å": {"H106–Cl113": 1.73, "Mo109–O91": 1.81, "O94–H106": 1.09, "H103–O94": 0.98, "Mo109–Cl113": 4.5, "O91–H103": 2.54}, "stiff_vibrations_per_cm": [1531, 1898, 3558], "bonded_neighbours_Å": {"O91": "Mo109 1.81, Mg77 2.13, Mg79 2.13, Mg80 2.15", "O94": "H103 0.98, H106 1.09, Mg79 2.14, Mg83 2.22, Mg82 2.36", "H103": "O94 0.98", "H106": "O94 1.09", "Mo109": "O111 1.70, O110 1.70, O91 1.81, Cl112 2.28", "Cl113": "none"}, "bader_charges_e": {"O91": -1.26, "O94": -1.38, "H103": 0.61, "H106": 0.59, "Mo109": 2.58, "Cl113": -0.73}, "gap_eV": {"r²SCAN+rVV10": 2.76, "HSE06-D3(BJ)": 3.75}, "dipole_e_Å": -1.64}, {"state": "saddle 2", "is": "a saddle", "energy_eV": -1.43, "lengths_Å": {"H106–Cl113": 1.29, "Mo109–O91": 1.79, "O94–H106": 2.46, "H103–O94": 0.96, "Mo109–Cl113": 4.73, "O91–H103": 2.84}, "angles_deg": {"O94–H106–Cl113": 148, "Mo109–Cl113–H106": 27, "Cl113–Mo109–O91": 105, "H103–O91–Mo109": 74}, "imaginary_wavenumber_per_cm": 283, "stiff_vibrations_per_cm": [2849, 3807], "bonded_neighbours_Å": {"O91": "Mo109 1.79, Mg79 2.15, Mg77 2.15, Mg80 2.17", "O94": "H103 0.96, Mg79 2.01, Mg82 2.02, Mg83 2.03", "H103": "O94 0.96", "H106": "Cl113 1.29", "Mo109": "O111 1.70, O110 1.71, O91 1.79, Cl112 2.30", "Cl113": "H106 1.29"}, "bader_charges_e": {"O91": -1.21, "O94": -1.46, "H103": 0.58, "H106": 0.33, "Mo109": 2.58, "Cl113": -0.33}, "gap_eV": {"r²SCAN+rVV10": 2.24, "HSE06-D3(BJ)": 3.29}, "dipole_e_Å": -1.02}, {"state": "the path's end", "is": "a minimum", "energy_eV": -1.61, "lengths_Å": {"H106–Cl113": 1.33, "Mo109–O91": 1.78, "O94–H106": 3.15, "H103–O94": 0.96, "Mo109–Cl113": 4.53, "O91–H103": 3.19}, "stiff_vibrations_per_cm": [2272, 3896], "bonded_neighbours_Å": {"O91": "Mo109 1.78, Mg79 2.17, Mg77 2.18, Mg80 2.19", "O94": "H103 0.96, Mg79 1.99, Mg83 2.01, Mg82 2.02", "H103": "O94 0.96", "H106": "Cl113 1.33", "Mo109": "O111 1.70, O110 1.72, O91 1.78, Cl112 2.29", "Cl113": "H106 1.33"}, "bader_charges_e": {"O91": -1.19, "O94": -1.45, "H103": 0.56, "H106": 0.42, "Mo109": 2.6, "Cl113": -0.45}, "gap_eV": {"r²SCAN+rVV10": 2.07, "HSE06-D3(BJ)": 3.12}, "dipole_e_Å": -1.01}, {"state": "the surface after the step", "is": "a minimum", "lengths_Å": {"Mo109–O91": 1.79, "H103–O94": 0.96, "O91–H103": 3.04}, "stiff_vibrations_per_cm": [3885], "bonded_neighbours_Å": {"O91": "Mo109 1.79, Mg77 2.15, Mg79 2.15, Mg80 2.17", "O94": "H103 0.96, Mg79 2.00, Mg83 2.01, Mg82 2.02", "H103": "O94 0.96", "Mo109": "O110 1.70, O111 1.70, O91 1.79, Cl112 2.30"}, "bader_charges_e": {"O91": -1.22, "O94": -1.45, "H103": 0.57, "Mo109": 2.58}, "gap_eV": {"r²SCAN+rVV10": 2.29, "HSE06-D3(BJ)": 3.34}, "band_edges_from_the_vacuum_eV": {"r²SCAN+rVV10": {"highest_filled": -5.6, "lowest_empty": -3.31}, "HSE06-D3(BJ)": {"highest_filled": -6.31, "lowest_empty": -2.97}}, "dipole_e_Å": -0.9}, {"state": "the leaving gas", "is": "a molecule of HCl", "lengths_Å": {"H106–Cl113": 1.28}, "stiff_vibrations_per_cm": [2969], "bonded_neighbours_Å": {"H106": "Cl113 1.28", "Cl113": "H106 1.28"}, "bader_charges_e": {"H106": 0.29, "Cl113": -0.29}, "homo_lumo_gap_eV": {"r²SCAN+rVV10": 7.77, "HSE06-D3(BJ)": 8.29}}]}, "structures": {"about": "Positions in Å of the reacting groups and the atoms that hold them, with the vacuum along +z. The slab is periodic in its plane, so two bonded atoms may be printed a cell apart. The minima and saddles are r²SCAN+rVV10's.", "the path's start": "Mg77 1.67 5.93 12.83; Mg79 4.28 4.36 12.79; Mg80 4.29 7.47 12.86; Mg82 6.85 2.97 12.87; Mg83 6.87 5.94 12.90; O91 3.64 5.89 14.48; O94 5.94 4.49 13.92; H103 4.61 5.67 14.49; H106 5.97 4.25 14.85; Mo109 3.24 6.18 16.50; O110 3.86 7.77 16.46; O111 1.57 6.17 16.22; Cl112 3.13 5.99 18.80; Cl113 4.64 4.23 16.71", "saddle 1": "Mg77 1.66 5.94 12.83; Mg79 4.25 4.35 12.73; Mg80 4.31 7.45 12.89; Mg82 6.85 2.97 12.86; Mg83 6.89 5.96 12.89; O91 3.81 5.83 14.39; O94 5.86 4.58 14.02; H103 4.88 5.33 14.33; H106 5.90 4.14 14.90; Mo109 3.43 6.03 16.25; O110 4.78 6.68 17.03; O111 2.39 7.39 16.15; Cl112 1.76 4.81 17.35; Cl113 4.66 3.72 16.59", "saddle 2": "Mg77 1.67 5.93 12.85; Mg79 4.30 4.41 12.84; Mg80 4.29 7.45 12.84; Mg82 6.85 2.97 12.91; Mg83 6.86 5.93 12.86; O91 3.42 5.91 14.10; O94 5.98 4.46 13.95; H103 5.96 4.86 14.82; H106 6.18 3.51 16.21; Mo109 3.46 5.89 15.89; O110 5.09 5.73 16.38; O111 2.88 7.38 16.46; Cl112 2.26 4.22 16.91; Cl113 6.72 2.64 16.99", "the path's end": "Mg77 1.66 5.94 12.84; Mg79 4.31 4.41 12.85; Mg80 4.30 7.45 12.84; Mg82 6.86 2.96 12.88; Mg83 6.86 5.93 12.88; O91 3.42 5.92 14.13; O94 5.98 4.45 13.93; H103 6.13 4.42 14.87; H106 6.49 5.46 16.87; Mo109 3.42 5.95 15.91; O110 5.03 6.09 16.49; O111 2.56 7.32 16.42; Cl112 2.47 4.13 16.92; Cl113 7.66 4.87 17.07"}, "run_times": ["search for the step's paths with the learned potential PET-MAD and D3(BJ) (113 atoms): 5,009 s on 16 vCPUs (AMD EPYC).", "first guesses at the step's saddles with the learned potential PET-MAD and D3(BJ) (113 atoms): 307 s on 16 vCPUs (Intel Xeon).", "searches for saddles and their ends with a learned potential, and not DFT, 3 runs (113 atoms): 16 to 237 s each on one shared H100.", "turning groups about their bonds, with no energies: 2 s on 4 vCPUs (AMD EPYC).", "relaxations with a learned potential, and not DFT, 2 runs (111 to 113 atoms): 17 to 24 s each on one shared H100.", "checks of the proposed structures with the learned potential PET-MAD and D3(BJ), 2 runs (113 atoms): 51 to 290 s each on 8 vCPUs (AMD EPYC).", "r²SCAN+rVV10 relaxation in our DFT code, with the learned potential PET-MAD choosing the steps, 11 runs (108 to 113 atoms): 26 to 360 s each on 16 vCPUs (AMD EPYC, Intel Xeon).", "r²SCAN+rVV10 single point in our DFT code, with a search for lower electronic states, 17 runs (108 to 113 atoms): 30 to 467 s each on 16 vCPUs (AMD EPYC, Intel Xeon).", "r²SCAN+rVV10 relaxation of a molecule in our DFT code, with the learned potential PET-MAD choosing the steps, 2 runs (2 to 5 atoms): 15 to 17 s each on 8 vCPUs (AMD EPYC).", "r²SCAN+rVV10 single point of a molecule in our DFT code, with a search for lower electronic states, 2 runs (2 to 5 atoms): 13 to 25 s each on 8 vCPUs (AMD EPYC).", "r²SCAN+rVV10 search for saddles and their ends in our DFT code, with the learned potential PET-MAD choosing the steps (113 atoms): 3,143 s on 16 vCPUs (AMD EPYC).", "search for the lowest product with the learned potential PET-MAD and D3(BJ) (113 atoms): 429 s on 16 vCPUs (AMD EPYC).", "rev-vdW-DF2 single point in our DFT code, with a search for lower electronic states, 2 runs (108 to 111 atoms): 26 to 50 s each on 16 vCPUs (AMD EPYC).", "RPBE single point in our DFT code, with a search for lower electronic states, 2 runs (108 to 111 atoms): 18 to 32 s each on 16 vCPUs (AMD EPYC).", "HSE06-D3(BJ) single point in our DFT code, with a search for lower electronic states, 2 runs (108 to 111 atoms): 12 s each on one H200.", "ωB97M-V single point in our DFT code, with a search for lower electronic states, 2 runs (108 to 111 atoms): 17 to 18 s each on one H200.", "rev-vdW-DF2 single point of a molecule in our DFT code, with a search for lower electronic states, 2 runs (2 to 5 atoms): 14 to 18 s each on 8 vCPUs (AMD EPYC).", "RPBE single point of a molecule in our DFT code, with a search for lower electronic states, 2 runs (2 to 5 atoms): 7 to 9 s each on 8 vCPUs (AMD EPYC).", "HSE06-D3(BJ) single point of a molecule in our DFT code, with a search for lower electronic states, 2 runs (2 to 5 atoms): 18 to 19 s each on 8 vCPUs (AMD EPYC).", "ωB97M-V single point of a molecule in our DFT code, with a search for lower electronic states, 2 runs (2 to 5 atoms): 33 to 39 s each on 8 vCPUs (AMD EPYC).", "rev-vdW-DF2 single points on 6 structures in our DFT code, with a search for lower electronic states (113 atoms): 213 s on 16 vCPUs (AMD EPYC).", "RPBE single points on 6 structures in our DFT code, with a search for lower electronic states (113 atoms): 180 s on 16 vCPUs (AMD EPYC).", "HSE06-D3(BJ) single points on 6 structures in our DFT code, with a search for lower electronic states (113 atoms): 83 s on one H200.", "ωB97M-V single points on 6 structures in our DFT code, with a search for lower electronic states (113 atoms): 111 s on one H200.", "r²SCAN+rVV10 force constants by finite differences in our DFT code, 7 runs (108 to 113 atoms): 320 to 753 s each on 16 vCPUs (AMD EPYC).", "r²SCAN+rVV10 force constants by finite differences in our DFT code, 2 runs (2 to 5 atoms): 29 to 70 s each on 8 vCPUs (AMD EPYC)."]}